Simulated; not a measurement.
{"formula": "Eu2RhSbO7", "space_group": "Imma", "property": "magnetic ground state among collinear orders", "method": {"name": "r²SCAN", "program": "dft", "known_error": "On compounds whose moments are Eu's in our tests, it told rightly whether a magnet has a net moment or is an antiferromagnet in 40 of 65, gave a net moment to 25 of the 51 antiferromagnets, and gave moments to all 6 that have no magnetic order. Its competing phases and elements may have used any of our builds. Put on one zero, their energies agreed within 0.13 meV per atom in nine of ten, but about one magnetic run in fifty ended in another state."}, "notes": ["The moments are spins alone, and a site's is that within a sphere whose radius is about 0.4 of its atom's shortest bond.", "A label such as Eu1 counts that element's sites, in the structure's order.", "The values with spin–orbit coupling rest on a further run, with no atom moved and the spins started along c. All the others leave it out.", "The polarisation is averaged over about 0.1 eV.", "r²SCAN can make the volume of a compound of divalent Eu 5% too small. It also binds trivalent Eu too weakly, by about 0.6 eV for each Eu atom beyond its usual error, in our test against measurement.", "r²SCAN can choose the wrong magnetic order in a metal."], "caution": "Some of these results are doubtful; see the notes after them.", "structure": {"cell": {"a": 7.277, "b": 7.416, "c": 10.355}, "sites": [["Eu", "4a", 0, 0, 0], ["Eu", "4c", 0.25, 0.25, 0.25], ["Rh", "4d", 0.25, 0.25, 0.75], ["Sb", "4b", 0, 0, 0.5], ["O", "4e", 0, 0.25, 0.125], ["O", "4e", 0, 0.25, 0.4255], ["O", "4e", 0, 0.25, 0.833], ["O", "16j", 0.2023, 0.0405, 0.6248]], "relaxed_in": "r²SCAN", "starting_structure": "a guess, made by putting other elements into another crystal's structure, and relaxing or resizing it with learned potentials"}, "values": {"magnetic_order": "ferromagnetic", "kind_of_order_is_decided_in_this_method": true, "net_moment_μB_per_formula_unit": 12.0, "magnetisation_T": 1.0, "site_moments_μB": {"Eu1": 6.07, "Eu2": 6.08, "Rh": -0.22, "O1": -0.11, "O3": -0.17}, "spin_polarisation_at_fermi_level_percent": 100, "whole_band_gap_of_the_insulating_spin_eV": 1.69, "with_spin_orbit": {"sizes_of_spin_moments_μB": {"Eu": 6.04, "Rh": 0.21, "O": {"from": 0.02, "to": 0.17}}, "net_spin_moment_μB_per_formula_unit": 11.96}, "without_it_on_the_same_k_points": {"sizes_of_spin_moments_μB": {"Eu": 6.08, "Rh": 0.22, "O": {"from": 0.02, "to": 0.17}}, "net_spin_moment_μB_per_formula_unit": 12.0}}, "ground_state": {"method": "r²SCAN", "program": "dft", "energy_above_hull_meV_per_atom": 0}, "notes_on_the_results": {"notes": ["By their coarse meshes of k-points, the list's energies can be several meV off.", "Its Eu has a moment of about 6 μB, which marks it as trivalent, or nearly so. The real trivalent ion has no moment in its ground state, since its orbital moment, which is left out here, cancels its spin. r²SCAN also puts its one empty majority-spin 4f level at or just above the Fermi level, which closes any real gap or makes it far too narrow.", "This is the lowest state found from 22 collinear starts. The list's distances and energies, per Eu, are from rougher runs with fewer k-points, on the structure relaxed from parallel spins. With the full k-points, and relaxed only where that promised a gain, the best other state lies 12.4 meV per Eu higher. The list leaves out further states, from +8.2 up.", "It is a half-metal, with its gap in the minority spin. r²SCAN puts europium's filled 4f states too high, which often closes a gap, and then makes its magnetic order and spin polarisation unreliable. In that functional the crystal's electrons nearly fill whole bands, so the real one may well be a semiconductor."]}}